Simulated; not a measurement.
{"step": "cyclo[C(CH2)CCCHCH(O)]* → cyclo[C(CH)CCCHCH(O)]* + H*", "face": "Ir(100)", "about": "Part of a network of reactions for the thermal atomic layer deposition of Ir on itself. The slab was cut from the crystal at rev-vdW-DF2's lattice (a = 3.859 Å), and is 7.7 Å thick, with its lowest 60% of atoms held. In rev-vdW-DF2 its surface energy is 22% above that of the lowest face that was tried, (111). In rev-vdW-DF2's tests of this slab with Cl, CO and an adatom, a finer k-mesh than the energies' moved an energy of adsorption by up to 0.009 eV (0.5%), a wider cell (where the site was the same) by 0.02 eV (0.9%), and more held layers by 0.06 eV (3.3%), where the percentages are of those energies' mean size. This face is as it was cut. A real clean Ir(100) takes on a denser, nearly hexagonal top layer, which many adsorbates undo, and which wasn't calculated.", "method": "Plane-wave PAW DFT in our DFT code. rev-vdW-DF2 made the structures and vibrations, from starts that learned potentials proposed, and r²SCAN+rVV10, optB88-vdW and RPBE are single points on those structures. optB88-vdW is close kin to rev-vdW-DF2, so their agreement shows little, and RPBE has no dispersion, so it binds large fragments too weakly. A star marks what is adsorbed. Each fragment is alone in its cell on a clean face, where a film that grows is crowded and rough. Energies are electronic, with no zero-point energy unless they say so. The slab is Ir80, with its lowest 48 atoms held, in a cell of 1.19 nm² by 25 Å, with a dipole correction. Its k-mesh is 2×2 shifted for structures and 3×3 shifted for energies, which are extrapolated from a Gaussian smearing of 0.2 eV. Each energy had a search for lower electronic states. rev-vdW-DF2's also tested for a magnet, and the other methods have spin only where it found one. Wavenumbers are with the slab held still, so by the reduced mass the stretch of a bond to one of its atoms is too low, by up to about half where that atom is much the lighter. Reactants and products are each at their lowest found, and apart, from runs that aren't among those timed here. Atoms count as bonded within 1.22 times the sum of their covalent radii plus 0.1 Å, and hollows of different stacking aren't told apart.", "search": "The learned potential PET-MAD began 18 scans and 40 guesses with the bonds half made, and refined the lowest, which it also tried at 24 other places. Another learned potential climbed from 32 copies of the lowest tops. DFT tried 1 of the lowest paths, and a lower one may exist. Moves between sites and conformers are taken to be faster than the step. One calculator jumped between all these structures, which is the likely cause of any warning on its trajectory's energy.", "known_errors": ["Against 15 barriers of small molecules on Ru, Rh, Ir and NiAl, derived from measurements (three are those of functionals that match molecular beams, one of them RPBE), the mean absolute error was 0.41 eV (46% of the mean size) in rev-vdW-DF2, 0.50 (55%) in r²SCAN+rVV10, 0.35 (39%) in optB88-vdW and 0.16 (18%) in RPBE. On average rev-vdW-DF2 put the 7 from the gas 0.56 eV (77%) too low, the 5 splittings on the surface 0.29 eV (31%) too low and the 3 recombinations 0.28 eV (22%) too high. In rev-vdW-DF2, 29 differences between them of over 0.2 eV (0.87 on average) were 58% off, and 86% had the right sign. So rev-vdW-DF2 missed our pass mark (0.2 eV and 25%, with differences under 50% off and 85% right in sign). RPBE met it. Trends between faces are barely tested. No measured case had a halogen, a precursor or a large ligand, or was on Mo or a silicide.", "A random 162 steps were searched again on PET-MAD alone, about three times as hard and from another seed. In rev-vdW-DF2 its top was over 0.1 eV lower (about 14% of a typical barrier) in 24, and that much higher in 11. Only 10 of the lower ones were converged saddles that lead to the products, and those were at most 0.5 eV lower.", "As a test of the program alone, VASP made r²SCAN+rVV10 single points on the same structures for 1099 steps of smaller fragments without spin. Its barriers differed from our DFT code's by a mean 0.004 eV (0.6% of their mean size), and by at most 0.03."], "outcome": "The top is a saddle that was converged on DFT's forces, with a negative curvature along its mode. DFT relaxations from its two sides gave the structures before and after it. Those could stop at 0.05 eV/Å, so either may be a shelf and no true minimum.", "top_above_the_reactants_eV": {"rev-vdW-DF2": 0.88, "r²SCAN+rVV10": 0.82, "optB88-vdW": 0.96, "RPBE": 1.02, "range": "0.20 eV, 22% of their mean size (0.14 eV without RPBE)"}, "reaction_energy_eV": {"rev-vdW-DF2": 0.26, "r²SCAN+rVV10": 0.14, "optB88-vdW": 0.34, "RPBE": 0.41, "range": "0.27 eV, 94% of their mean size (0.20 eV without RPBE)", "signs": "agree"}, "rates": {"about": "By transition-state theory, at kT/h over the highest in free energy of the top and the two sides, with no tunnelling, diffusion or count of equivalent paths. Where two fragments meet, a constant is per site, and is to be multiplied by both coverages. The adsorbate's atoms vibrate harmonically on a rigid slab, with imaginary modes and those under 50 cm⁻¹ raised to that, which understates the entropy of what is loosely bound.", "°C": [200, 300, 400], "forward": {"rev-vdW-DF2_zero_point_change_to_the_top_eV": -0.16, "rev-vdW-DF2_prefactor_over_the_top_at_300_°C_per_s": "8.2e+12", "log10_rate_constant_per_s": {"rev-vdW-DF2": [5.1, 6.6, 7.6], "r²SCAN+rVV10": [5.7, 7.1, 8.0], "optB88-vdW": [4.2, 5.8, 6.9], "RPBE": [3.6, 5.3, 6.5], "range": [2.1, 1.8, 1.5], "range_without_RPBE": [1.5, 1.3, 1.1]}}, "backward": {"rev-vdW-DF2_zero_point_change_to_the_top_eV": -0.02, "rev-vdW-DF2_prefactor_over_the_top_at_300_°C_per_s": "1.1e+13", "log10_rate_constant_per_s": {"rev-vdW-DF2": [6.5, 7.7, 8.5], "r²SCAN+rVV10": [5.9, 7.2, 8.1], "optB88-vdW": [6.4, 7.6, 8.5], "RPBE": [6.6, 7.8, 8.6], "range": [0.7, 0.6, 0.5], "range_without_RPBE": [0.6, 0.5, 0.4]}}}, "in_rev-vdW-DF2": {"apart": {"cyclo[C(CH2)CCCHCH(O)]*": "C to 1 Ir (×3); C to 2 Ir (×2); O to 1 Ir", "cyclo[C(CH)CCCHCH(O)]*": "C to 2 Ir (×3); C to 1 Ir (×2); O to 1 Ir", "H*": "H to 2 Ir"}, "along_the_path": {"before": {"eV_against_the_top_on_the_structures_mesh": -0.88, "parting_C1–H2_Å": 1.1, "bonded": "C to 1 Ir (×3); C to 2 Ir (×2); O to 1 Ir"}, "top": {"eV_against_the_top_on_the_structures_mesh": 0.0, "parting_C1–H2_Å": 1.59, "bonded": "C to 2 Ir (×3); H to 1 Ir; C to 1 Ir (×2); O to 2 Ir"}, "after": {"eV_against_the_top_on_the_structures_mesh": -0.63, "parting_C1–H2_Å": 2.88, "bonded": "C to 2 Ir (×3); H to 2 Ir; C to 1 Ir (×2); O to 2 Ir"}}, "at_the_top": {"bonds_to_the_slab_Å": {"C1–Ir(s)": [2.12, 2.22], "H2–Ir(s)": [1.67], "C4–Ir(s)": [2.09], "C5–Ir(s)": [2.03, 2.17], "C6–Ir(s)": [2.08, 2.19], "C7–Ir(s)": [2.13], "O11–Ir(s)": [2.2, 2.34]}, "own_bonds_Å": {"C1–C4": 1.44, "C4–C5": 1.47, "C5–C6": 1.47, "C6–C7": 1.46, "C4–C9": 1.57, "C7–C9": 1.55, "C9–O11": 1.48}, "bader_charge_e": -1.04, "bader_charges_e": {"C1": -0.21, "C4": -0.09, "C5": -0.22, "C6": -0.21, "C7": -0.1, "C9": 0.44, "O11": -0.89}, "work_function_eV": {"clean": 5.81, "with_it": 5.11}, "d_band_centre_of_the_bonded_atoms_when_clean_eV": -2.02, "largest_move_of_a_slab_atom_Å": 0.22, "wavenumbers_cm-1": "905i 176 220 264 275 313 369 421 436 455 524 544 594 636 687 764 791 826 852 859 906 1003 1053 1136 1154 1199 1222 1251 1262 1857 2932 2998 3081", "structure_Å": "C1 0.00 0.00 1.67; H2 -0.94 1.28 1.80; H3 0.97 0.19 2.13; C4 -0.56 -1.29 1.99; C5 -1.82 -1.82 1.45; C6 -1.79 -3.29 1.52; C7 -0.52 -3.71 2.10; H8 -0.39 -4.63 2.68; C9 0.36 -2.49 2.43; H10 0.61 -2.44 3.51; O11 1.68 -2.53 1.77; Ir(s) -0.38 -1.30 -0.09; Ir(s) -0.47 1.48 0.21; Ir(s) -3.22 -1.24 0.10; Ir(s) -3.16 -4.03 0.15; Ir(s) -0.40 -4.06 0.01; Ir(s) 2.27 -4.05 0.09; Ir(s) 2.31 -1.27 0.07"}}, "run_times": ["a search for a fragment's poses with the learned potential PET-MAD (91 atoms): 688 s on 16 vCPUs (AMD EPYC).", "a search for a step's saddles with the learned potential PET-MAD (91 atoms): 784 s on 16 vCPUs (AMD EPYC).", "rev-vdW-DF2 search for a saddle and its ends in our DFT code, with the learned potential PET-MAD choosing the steps (91 atoms): 1,351 s on 16 vCPUs (Intel Xeon).", "rev-vdW-DF2 relaxation of a slab in our DFT code (80 atoms): 58 s on 16 vCPUs (Intel Xeon).", "rev-vdW-DF2 single point on a slab in our DFT code, with a search for lower electronic states, 3 runs (80 to 91 atoms): 29 to 795 s each on 16 vCPUs (AMD EPYC, Intel Xeon).", "r²SCAN+rVV10 single point on a slab in our DFT code, with a search for lower electronic states, 2 runs (80 to 91 atoms): 193 to 248 s each on 16 vCPUs (AMD EPYC).", "optB88-vdW single point on a slab in our DFT code, with a search for lower electronic states, 2 runs (80 to 91 atoms): 49 to 101 s each on 16 vCPUs (AMD EPYC).", "RPBE single point on a slab in our DFT code, with a search for lower electronic states, 2 runs (80 to 91 atoms): 56 to 77 s each on 16 vCPUs (AMD EPYC).", "searches for saddles and their ends with a learned potential, and not DFT (91 atoms): 15 s on one shared H100.", "rev-vdW-DF2 force constants of an adsorbate by finite differences in our DFT code, 2 runs (91 atoms): 1,365 to 1,574 s each on 16 vCPUs (Intel Xeon)."]}